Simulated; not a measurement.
{"formula": "Cs2ScI5", "space_group": "I4mm", "property": "band gap", "method": {"name": "HSE06, without phonons or spin–orbit coupling, but for the values that name the coupling", "program": "dft", "known_error": "In our tests on 150 semiconductors to which it gave 1 to 4 eV, HSE06 missed the measured gap by 0.3 eV on average, and was up to about 1 eV too narrow in ionic ones."}, "notes": ["The change that spin–orbit coupling makes to the gap is from HSE06 made self-consistent with it.", "In our tests on 16 gaps under 4 eV, HSE06 with the coupling was 0.2 eV narrower than measured on average, and it can be 1 eV narrower in an ionic crystal."], "structure": {"cell": {"a": 8.562, "c": 10.701}, "sites": [["Cs", "4b", 0, 0.5, 0], ["Sc", "2a", 0, 0, 0.207], ["I", "2a", 0, 0, 0.9573], ["I", "8c", 0.2316, 0.2316, 0.2534]], "relaxed_in": "r²SCAN+rVV10", "starting_structure": "a calculated one from the Alexandria database"}, "values": {"band_gap_eV": 3.67, "gap_type": "direct", "valence_top_at": "Γ", "conduction_bottom_at": "Γ", "least_direct_gap_eV": 3.67, "band_gap_with_spin_orbit_eV": 3.39, "least_direct_gap_with_spin_orbit_eV": 3.39}, "ground_state": {"method": "r²SCAN+rVV10", "program": "dft", "energy_above_hull_meV_per_atom": 66, "band_gap_eV": 2.89, "band_gap_with_spin_orbit_eV": 2.65, "magnetic_order": "none"}, "run_times": {"this_property": ["HSE06 single point with band energies (8 atoms, 3×3×3 k-mesh, bands at 4 k-points): 37 s on 16 vCPUs (Intel Xeon).", "HSE06 single point (8 atoms, 2×2×2 k-mesh): 9 s on 16 vCPUs (Intel Xeon).", "HSE06+SOC single point (8 atoms, 2×2×2 k-mesh): 47 s on 16 vCPUs (Intel Xeon).", "Together these used 25 vCPU-minutes."]}}